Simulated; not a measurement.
{"formula": "K2Zn2Be3F12", "space_group": "P2_13", "property": "lattice thermal conductivity", "of": {"temperature_K": 300}, "method": {"name": "harmonic phonons by finite displacements in r²SCAN", "program": "Our DFT code for the forces and phonopy 4.13 for the interpolation, with our own scripts for the force constants and sums", "known_error": "In our tests of r²SCAN, 11 of 136 crystals with a measured structure had an imaginary mode, and in 7 crystals whose lowest mode was at 20i to 73i cm⁻¹, VASP's lay within 9 cm⁻¹ of it."}, "notes": ["The remaining notes are on the crystal's structure and ground state.", "The gap of a halide in r²SCAN is typically 25 to 35% too narrow, by our tests."], "caution": "Some of these results are doubtful; see the notes after them.", "values": {"conductivity_W_per_m_K": null}, "structure": {"cell": {"a": 9.919}, "sites": [["K", "4a", 0.0629, 0.0629, 0.0629], ["K", "4a", 0.2969, 0.2969, 0.2969], ["Zn", "4a", 0.5838, 0.5838, 0.5838], ["Zn", "4a", 0.8483, 0.8483, 0.8483], ["Be", "12b", 0.0378, 0.7288, 0.1274], ["F", "12b", 0.0068, 0.5805, 0.1557], ["F", "12b", 0.0122, 0.8068, 0.26], ["F", "12b", 0.0237, 0.9414, 0.796], ["F", "12b", 0.0758, 0.184, 0.7447]], "relaxed_in": "r²SCAN", "starting_structure": "a measured one from the Crystallography Open Database"}, "ground_state": {"method": "r²SCAN", "program": "our DFT code", "energy_above_hull_meV_per_atom": 10, "magnetic_order": "none"}, "notes_on_the_results": {"notes": ["No conductivity was calculated, since the Boltzmann equation needs every phonon to be real.", "There are imaginary modes at 4 of the 4 wavevectors that were calculated. The lowest calculated mode is 34i cm⁻¹ at M. It has 88% of its kinetic energy on F. F moves furthest. So the crystal would distort at 0 K, unless zero-point motion prevents it. Heat can make such a structure stable, which harmonic phonons can't show."]}, "run_times": {"this_property": ["Our DFT code, r²SCAN single point, 172 runs: from 18 s (76 atoms, 16 k-points) to 2.6 min (152 atoms, 8 k-points) on 16 vCPUs, summing to 3.3 h.", "Our DFT code, r²SCAN DFPT permittivity and Born charges with their ground state (76 atoms, 3×3×3 k-mesh, further k-points of its own for the field's response): 56 s on 16 vCPUs (Intel Xeon).", "phonopy, phonon spectrum and thermal properties from given force constants (76 atoms): 27 s on 4 vCPUs (Intel Xeon).", "phonopy, phonon density of states from given force constants (76 atoms): 3 s on 4 vCPUs (Intel Xeon).", "Together these used 54 vCPU-hours."]}}